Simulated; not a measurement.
{"formula": "YMgCu4", "space_group": "F-43m", "property": "surface energy and work function", "of": {"face": "(1 1 0)", "terminations": ["2 Cu, with YMgCu2 at 1.27 Å beneath it as cut", "YMgCu2, with 2 Cu at 1.27 Å beneath it as cut"]}, "method": {"name": "r²SCAN on a slab", "program": "dft", "known_error": "In our r²SCAN tests, work functions were 0.2 eV too low on average and up to 0.7 (37 faces of 16 crystals), and five elements' mean surface energies within 21% of measurement; compounds' are untested."}, "notes": ["The surface stress is rough: in our test on one face of a metal, it went from 0.8 to 1.9 N/m with the mesh and the thickness.", "The cut breaks 19.3 Mg–Cu (2.97 Å), 19.3 Y–Cu (2.98 Å), 16.5 Cu–Cu (2.51 to 2.56 Å) and 5.5 Y–Mg (3.10 Å) bonds per nm², for the two new faces together.", "The slab's two sides differ, so its energy and stress are their means, and any pair of numbers is in the order of the terminations.", "The slab is bare and stoichiometric. A learned potential (PET-OMat) chose its cut and starting positions, from which r²SCAN relaxed it, with its middle held. A reconstruction may have been missed, and no other thickness was tried."], "structure": {"cell": {"a": 7.169}, "sites": [["Y", "4a", 0, 0, 0], ["Mg", "4c", 0.25, 0.25, 0.25], ["Cu", "16e", 0.6236, 0.6236, 0.6236]], "relaxed_in": "r²SCAN", "starting_structure": "a calculated one from the Materials Project", "slab": {"atoms": 30, "thickness_A": 12.7, "surface_cell": {"a": 5.07, "b": 7.17, "gamma": 90.0}}}, "values": {"mean_surface_energy_J_per_m2": 1.55, "work_function_eV": [4.35, 3.36], "mean_tensile_surface_stress_averaged_over_directions_N_per_m": 0.8, "outer_atoms_move_out_from_slab_middle_A": [{"Cu": -0.2}, {"Cu": -0.23, "Y": -0.02, "Mg": -0.02}]}, "ground_state": {"method": "r²SCAN", "program": "dft", "energy_above_hull_meV_per_atom": 0, "magnetic_order": "none"}, "notes_on_the_results": {"notes": ["Another cut of this face gives 1.54 J/m²."]}, "run_times": {"this_property": ["The learned potential PET-OMat, first guess at the structure, which DFT may not use (6 atoms): 10 s on 4 vCPUs (AMD EPYC).", "The learned potential PET-OMat, screening and relaxations of candidate slabs, 4 runs (at most 112 atoms): from 34 s (1 face) to 2.6 min (7 faces) on 16 vCPUs, summing to 4.5 min.", "r²SCAN relaxation in a fixed cell, 6 runs (cell with vacuum): from 21 s (24 atoms, 64 k-points, 4 steps) to 2.8 min (48 atoms, 40 k-points, 4 steps) on 16 vCPUs (AMD EPYC), summing to 7.4 min.", "r²SCAN single point, 8 runs: from 28 s (24 atoms, 121 k-points, cell with vacuum) to 2.9 min (48 atoms, 77 k-points, cell with vacuum) on 16 vCPUs (AMD EPYC), summing to 9.2 min.", "r²SCAN single point, 3 runs (6 atoms): from 76 s (1,936 k-points) to 2.4 min (2,288 k-points) on 4 vCPUs (AMD EPYC), summing to 5.0 min.", "Together these used 6.0 vCPU-hours.", "These runs were for 6 cuts of its faces together."]}}